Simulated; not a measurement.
{"formula": "ZrTe2", "space_group": "R-3m", "property": "orbital make-up of the electronic states", "method": {"name": "r²SCAN+rVV10, with Löwdin's projections of the states", "program": "our DFT code", "known_error": "In our tests on 61 crystals, our DFT code and VASP agreed within 0.05 eV on a centre and 1 point on a share nine times in ten, but another choice of orbitals often changes a share by 10 to 60% of itself, and typically moves a centre by 0.1 eV, or by 0.3 for an early metal's d and 0.7 for a metal's p."}, "notes": ["Our DFT code projects the states on free atoms' orbitals, made orthogonal by Löwdin's method, and our own script averages over energy, so counts and shares are approximate.", "A shell's centre is the mean energy of the middle 80% of its filled states, over all its element's atoms, and its marks are the means around their 10% and 90% points. Its count includes its share of the bonds, so a formally empty shell has one too.", "Energies are from the Fermi level, and states are counted down to −17 eV. A shell may have gaps between its marks, so its centre is a mean and needn't be a level. Weight in a distant band can pull a mark far out, and the centre too.", "Densities of states are of both spins, and are converged to about 5%, except beside narrow peaks and in dips. Those at the Fermi level are averaged over about 0.1 eV, so beside a steep edge they take in its tail.", "The rest of the states lies in shells that aren't named, such as most elements' outer s, or in no orbital, as between the atoms. Most metals' empty p shells aren't projected on, so their neighbours' counts and shares take in part of that weight.", "These states are calculated without spin–orbit coupling, which would split Te 5p."], "structure": {"cell": {"a": 3.989, "c": 20.943}, "sites": [["Zr", "3a", 0, 0, 0], ["Te", "6c", 0, 0, 0.2487]], "relaxed_in": "r²SCAN+rVV10", "starting_structure": "a calculated one from the Alexandria database"}, "values": {"filled_shells": {"Zr 4d": {"electrons_per_atom": 2.8, "centre_eV": null, "lower_mark_eV": null, "upper_mark_eV": -1.4}, "Te 5s": {"electrons_per_atom": 1.8, "centre_eV": -11.04, "lower_mark_eV": -11.6, "upper_mark_eV": -8.6}, "Te 5p": {"electrons_per_atom": 4.4, "centre_eV": -2.61, "lower_mark_eV": -4.1, "upper_mark_eV": -1.1}}, "states_at_the_fermi_level_per_eV_per_atom": 0.19, "mean_states_per_eV_per_atom_in_ranges_from_the_fermi_level": {"−1.5 to 0 eV": 0.46, "−0.3 to 0 eV": 0.14, "0 to 0.3 eV": 0.29, "0 to 1.5 eV": 0.54}, "shares_at_the_fermi_level_percent": {"Zr 4d": 56, "Te 5p": 39, "Te 5s": 1, "the rest": 3}, "states_at_the_fermi_level_per_eV_per_atom_of_its_element": {"Zr 4d": 0.33, "Te 5s": 0.003, "Te 5p": 0.11}}, "ground_state": {"method": "r²SCAN+rVV10", "program": "our DFT code", "energy_above_hull_meV_per_atom": 15, "magnetic_order": "none"}, "notes_on_the_results": {"notes": ["Part of Zr 4d lies far down, among the s bands, which pull its lower mark down to −7.5 eV, and can pull its centre too, which comes out at −2.82 eV, so neither is given as a value.", "Within 1.5 eV of the Fermi level the density of states, per eV and atom and averaged over about 0.1 eV, is highest (0.98) at +0.85 eV. It stays above half of that from +0.53 to +1.03 eV. Within 1.5 eV of the Fermi level it is lowest (0.13) at −0.15 eV.", "The remaining notes are on the crystal's structure and ground state.", "The crystal's relaxation began in space group C2/m with 3 atoms in the primitive cell, and ended within 0.03 Å of the higher symmetry of space group R-3m.", "The crystal lies 15 meV per atom above another structure of this formula, one from the Materials Project in space group P-3m1.", "Spin–orbit coupling takes the ground state's density of states at the Fermi level from 0.19 to 0.23 per eV per atom."]}, "run_times": {"this_property": ["Our DFT code, r²SCAN+rVV10 single point with density of states (3 atoms, 10×10×10 k-mesh, 19×19×19 k-mesh for the density of states): 27 s on 16 vCPUs (AMD EPYC)."]}}